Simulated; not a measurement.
{"formula": "NaHfVSe4", "space_group": "Cm", "property": "refractive index and optical absorption", "method": {"name": "r²SCAN+rVV10 by independent particles, moved to HSE06's gap, without excitons, local fields, phonons or spin–orbit coupling", "program": "dft", "known_error": "In our test on PbTe, whose gap spin–orbit coupling nearly closes, this method falsely made it a solar cell of 28% efficiency."}, "notes": ["HSE06 can open a false gap in a magnetic chalcogenide, pnictide or intermetallic compound of V, Cr, Fe, Co or Ni that is really a metal, or make a real gap far too wide: in one of our tests three times the measured one.", "The onsets share the error of HSE06's gap. In our tests on 44 magnetic insulators of 3d metals, HSE06 missed the measured gap, mostly an edge of absorption, by 0.7 eV on average, and was usually too wide.", "The remaining notes are on the crystal's structure and ground state.", "The ground state's two gaps alone don't show whether spin–orbit coupling has inverted the bands.", "r²SCAN+rVV10 can choose the wrong magnetic order, or give one to a crystal that really has none."], "caution": "Some of these results are doubtful; see the notes after them.", "structure": {"cell": {"a": 14.484, "b": 3.716, "c": 6.393, "beta": 97.04}, "sites": [["Na", "2a", 0, 0, 0], ["Hf", "2a", 0.2511, 0, 0.4094], ["V", "2a", 0.749, 0, 0.8924], ["Se", "2a", 0.1438, 0, 0.712], ["Se", "2a", 0.3518, 0, 0.0846], ["Se", "2a", 0.6444, 0, 0.1997], ["Se", "2a", 0.8599, 0, 0.599]], "relaxed_in": "r²SCAN+rVV10", "starting_structure": "a calculated one, made by putting other elements into a structure from the Materials Project or the Crystallography Open Database and relaxing it with the learned potential PET-OMat"}, "values": {"refractive_index_at_long_wavelengths": 3.0, "electronic_permittivity": 9.02, "refractive_index_at_589_nm": 2.92, "refractive_index_at_589_nm_by_polarisation": {"at 8° from a": 2.59, "nearly perpendicular to the ab plane": 2.99, "along b": 3.16}, "birefringence_at_long_wavelengths": 0.827, "birefringence_at_589_nm": 0.568, "abbe_number": null, "onset_of_direct_absorption_at_1_per_μm_eV": 1.04, "onset_above_band_gap_eV": 0.0, "onset_of_direct_absorption_at_10_per_μm_eV": 1.1, "direct_absorption_at_589_nm_per_μm": 4.7, "efficiency_of_an_ideal_solar_cell_0.5_μm_thick_by_direct_absorption_percent": 31.8}, "ground_state": {"method": "r²SCAN+rVV10", "program": "dft", "energy_above_hull_meV_per_atom": 35, "magnetic_order": "antiferromagnetic"}, "notes_on_the_results": {"notes": ["Spin–orbit coupling takes much of r²SCAN+rVV10's gap, so this spectrum, which lacks it, may be far from the real one.", "Every transition is moved up by 0.80 eV, which makes the least direct gap 1.04 eV, as in HSE06. That is also its band gap.", "The transition across r²SCAN+rVV10's least direct gap is weak: its Kane energy 2|p|²/m is 0.36 eV, as a mean over polarisations. The first transition at that point whose mean Kane energy is 1 eV or more lies 1.16 eV higher. But absorption is strong just above that gap, so the transition across the least direct gap doesn't describe the edge.", "Some polarisation reaches 1 per μm at 1.04 eV, and at 1.85 eV all of them do, a spread of 0.81 eV. The first polarisation lies along c and the last perpendicular to the bc plane, 87° apart.", "Up to 8 eV, the mean ε₂, smoothed by 0.1 eV, has peaks of 5.4 at 1.5 eV, 6.2 at 2.8 eV, 7.9 at 3.7 eV and 6.8 at 6.3 eV.", "Light of 589 nm lies above the direct gap, so the index there is the real part of a complex one, which we haven't tested and which can change fast with the wavelength. The mean index rises by 0.5541 from 656 to 486 nm, for an Abbe number of 3.5, which doesn't count, since the crystal absorbs at or near those wavelengths.", "Sunlight (AM1.5G) offers 46.0 mA/cm² above the band gap of 1.04 eV, of which a film 500 nm thick on a mirror, with no reflection at its front, absorbs 45.9. With only the radiative loss of a perfect absorber with that gap, a film's efficiency would be 31.8%. That is as uncertain as the absorption near the edge.", "The shift exceeds the gap that it corrects, so the strength of the absorption near the edge is uncertain. Where that absorption is strong, the index is uncertain too, even at long wavelengths. In a magnet one shift for all transitions is crude, and those within an ion's own shell, which colour many such crystals, are missing.", "The remaining notes are on the crystal's structure and ground state.", "Calculated moments can open a gap as narrow as this crystal's in one that is really a metal, as r²SCAN's do in TaSe₂, though a real gap may also be wider."]}, "run_times": {"this_property": ["HSE06 single point with band energies (14 atoms, 24 k-points, bands at 3 k-points, spin-polarised): 62 s on 16 vCPUs (AMD EPYC).", "r²SCAN+rVV10 single point with independent-particle optics (14 atoms, 120 k-points, 195 bands, k·p interpolation between the k-points, spin-polarised): 2.9 min on 16 vCPUs (Intel Xeon).", "r²SCAN+rVV10 single point with independent-particle optics (14 atoms, 120 k-points, 1 k-point for the optics, 38 empty bands, spin-polarised): 45 s on 16 vCPUs (AMD EPYC).", "Together these used 74 vCPU-minutes."]}}